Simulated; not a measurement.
{"formula": "Ti2VGa2", "space_group": "P4/mbm", "property": "Bader charges", "method": {"name": "r²SCAN, with Bader's analysis of the density", "program": "our DFT code", "known_error": "In our tests on over 100 crystals, our DFT code's and VASP's mean charges of an element differed by 0.01 e in the median, and by about 0.3 e at most, in perchlorates, where our DFT code's match a calculation with all the electrons."}, "notes": ["A Bader charge is not an oxidation state: in a salt it's usually smaller, and in an alloy it also counts how the atoms share the space.", "Our own script averages the atoms' charges, and gives any maximum of the density on a bond between two like atoms of a non-metal or metalloid to those atoms.", "Electrons between the atoms, as in an electride, count as an atom's unless the density has a maximum there.", "The remaining notes are on the crystal's structure and ground state.", "r²SCAN can give a metal moments that are too large, or that the real one lacks, and can choose the wrong order."], "structure": {"cell": {"a": 6.778, "c": 3.457}, "sites": [["Ti", "4g", 0.1736, 0.6736, 0], ["V", "2b", 0, 0, 0.5], ["Ga", "4h", 0.3713, 0.8713, 0.5]], "relaxed_in": "r²SCAN", "starting_structure": "a calculated one from the Alexandria database"}, "values": {"mean_charges_e": {"Ti": 1.21, "V": 0.41, "Ga": -1.42}, "mean_basin_volumes_Å3": {"Ti": 11.6, "V": 15.8, "Ga": 20.2}}, "ground_state": {"method": "r²SCAN", "program": "our DFT code", "energy_above_hull_meV_per_atom": 31, "magnetic_order": "antiferromagnetic"}, "run_times": {"this_property": ["Our DFT code, r²SCAN single point with Bader charges (20 atoms, 288 k-points, spin-polarised): 45 s on 16 vCPUs (Intel Xeon)."]}}